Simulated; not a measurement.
{"formula": "Ba2LaTaO6", "space_group": "R-3", "property": "Seebeck coefficient against doping and temperature", "of": {"carriers": "holes"}, "method": {"name": "Boltzmann equation at a constant relaxation time, on HSE06's bands with spin–orbit coupling, as our own script fitted them to its levels and r²SCAN's", "program": "The DFT code and BoltzTraP2 26.3.1", "known_error": "In our only tests with gaps over 1 eV in r²SCAN, on three oxides and TiCoSb, whose gaps reach 2.2 eV, it fell short of all 14 measured coefficients, typically by a third."}, "notes": ["BoltzTraP2 interpolated the bands from 346 k-points that symmetry leaves distinct, and misses further points near the edges by about 2 meV.", "Each mass is that of one parabolic band with as many holes and the same conductivity or Seebeck coefficient.", "The values without an axis are for grains of all orientations side by side.", "While one sign of carrier conducts, the coefficient depends on how the relaxation time changes with energy, and not on its length. The second set of values has scattering in proportion to the density of states, which in doped crystals missed measurements by more, nearly always falling short, and sometimes had the wrong sign.", "Doping only moves the Fermi level in the static crystal's bands, which is crude at 10²¹ per cm³. Phonon drag and polarons are left out, and whether the crystal can be so doped or so heated isn't calculated.", "The remaining notes are on the crystal's structure and ground state.", "In a wide-gap oxide of Ti, V, Nb, Ta, Mo or W, the gap in r²SCAN is typically 0 to 15% below the measured edge of absorption, by our tests."], "caution": "Some of these results are doubtful; see the notes after them.", "structure": {"cell": {"a": 6.156, "c": 14.806}, "sites": [["Ba", "6c", 0, 0, 0.2525], ["La", "3a", 0, 0, 0], ["Ta", "3b", 0, 0, 0.5], ["O", "18f", 0.034, 0.4571, 0.2444]], "relaxed_in": "r²SCAN", "starting_structure": "a calculated one from the Materials Project"}, "values": {"net_doping_per_cm3": [1e+18, 1e+19, 1e+20, 1e+21], "seebeck_coefficient_microvolt_per_K": {"300 K": [779, 581, 383, 188], "600 K": [844, 646, 448, 251], "900 K": [884, 686, 488, 290]}, "seebeck_coefficient_with_scattering_by_density_of_states_microvolt_per_K": {"300 K": [744, 546, 349, 162], "600 K": [822, 624, 425, 230], "900 K": [866, 667, 469, 272]}, "seebeck_coefficient_by_axis_microvolt_per_K": {"a": {"300 K": [779, 581, 383, 188], "600 K": [843, 645, 446, 249], "900 K": [880, 682, 484, 286]}, "c": {"300 K": [780, 582, 384, 187], "600 K": [849, 650, 452, 256], "900 K": [894, 696, 498, 301]}}, "conductivity_over_relaxation_time_1e18_per_ohm_m_s": {"300 K": [0.009, 0.09, 0.89, 8.5], "600 K": [0.0071, 0.071, 0.71, 6.8], "900 K": [0.006, 0.06, 0.6, 5.8]}, "conductivity_over_relaxation_time_by_axis_1e18_per_ohm_m_s": {"a": {"300 K": [0.01, 0.1, 0.99, 9.4], "600 K": [0.0078, 0.078, 0.78, 7.5], "900 K": [0.0066, 0.065, 0.65, 6.4]}, "c": {"300 K": [0.007, 0.07, 0.69, 6.6], "600 K": [0.0055, 0.055, 0.55, 5.3], "900 K": [0.0048, 0.048, 0.48, 4.7]}}, "fermi_level_below_the_valence_band_top_eV": {"300 K": [-0.18, -0.12, -0.06, 0.01], "600 K": [-0.4, -0.29, -0.17, -0.04], "900 K": [-0.65, -0.47, -0.29, -0.11]}, "conductivity_mass_in_electron_masses": {"300 K": [3.1, 3.1, 3.2, 3.3], "600 K": [4.0, 4.0, 4.0, 4.1], "900 K": [4.7, 4.7, 4.7, 4.8]}, "seebeck_mass_in_electron_masses": {"300 K": [9.1, 9.1, 9.1, 8.6], "600 K": [7.6, 7.6, 7.6, 7.4], "900 K": [6.9, 6.9, 6.9, 6.8]}, "highest_power_factor_over_relaxation_time_1e10_W_per_m_K2_s": {"300 K": 30, "600 K": 43, "900 K": 49}, "doping_at_that_power_factor_per_cm3": {"300 K": 1e+21, "600 K": 1e+21, "900 K": 1e+21}, "seebeck_coefficient_at_that_power_factor_microvolt_per_K": {"300 K": 188, "600 K": 251, "900 K": 290}, "gap_of_these_bands_eV": 5.13}, "ground_state": {"method": "r²SCAN", "program": "dft", "energy_above_hull_meV_per_atom": 0, "magnetic_order": "none"}, "notes_on_the_results": {"notes": ["The bands are r²SCAN's, corrected by a fit to HSE06's own levels at 52 k-points. Near the edges the fit misses a point that is left out of it by about 3 meV, on average.", "The bands have a gap of 5.13 eV, against a gap of 4.17 eV in r²SCAN with spin–orbit coupling. HSE06 places f bands only roughly, so these results would be unreliable if the narrow f bands of La lay near a band edge, which this calculation doesn't tell.", "Within 0.3 eV of their top, the valence bands have maxima at a point near k = (0.61, −0.44, 0.89) (6 valleys), at the zone-boundary point k = (0, 0.5, 1) (3 valleys, 0.11 eV lower), at a point near k = (0.22, 0.47, 0.37) (6 valleys, 0.13 eV lower), at Γ (one valley, shared by 2 bands, 0.28 eV lower) and further off at other points. Here k is in the reciprocal axes of the conventional cell. Valleys with a barrier of under 15 meV between them count as one.", "The highest power factor is sought among the dopings of 10¹⁷ to 10²¹ per cm³ that give the coefficient the carriers' own sign, and leave the Fermi level within 0.5 eV of the gap. At 300, 600 and 900 K it is still rising at one of those limits."]}, "run_times": {"this_property": ["r²SCAN+SOC single point with band energies, 6 runs (10 atoms, 4×4×4 k-mesh): from 6 s (bands at 6 k-points) to 25 s (bands at 130 k-points) on 16 vCPUs (AMD EPYC), summing to 95 s.", "Gaussian-process model of a hybrid's correction to the bands, 3 runs: 2 to 3 s each on 4 vCPUs (AMD EPYC), summing to 7 s.", "HSE06+SOC single point with band energies, 2 runs (10 atoms, 3×3×3 k-mesh, light settings): 82 s (bands at 20 k-points) and 1.9 min (bands at 26 k-points) on 16 vCPUs (AMD EPYC).", "BoltzTraP2, band interpolation and Boltzmann transport (10 atoms, 13 bands, 346 irreducible k-points): 8 s on 4 vCPUs (AMD EPYC).", "BoltzTraP2, band interpolation and search for valleys (10 atoms, 13 bands, 346 irreducible k-points): 4 s on 4 vCPUs (AMD EPYC).", "Together these used 79 vCPU-minutes."]}}